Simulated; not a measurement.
{"formula": "SrAuSn2", "space_group": "P2_1/m", "property": "orbital make-up of the electronic states", "method": {"name": "r²SCAN, with Löwdin's projections of the states", "program": "our DFT code", "known_error": "In our tests on 61 crystals, our DFT code and VASP agreed within 0.05 eV on a centre and 1 point on a share nine times in ten, but another choice of orbitals often changes a share by 10 to 60% of itself, and typically moves a centre by 0.1 eV, or by 0.3 for an early metal's d and 0.7 for a metal's p."}, "notes": ["Our DFT code projects the states on free atoms' orbitals, made orthogonal by Löwdin's method, and our own script averages over energy, so counts and shares are approximate.", "A shell's centre is the mean energy of the middle 80% of its filled states, over all its element's atoms, and its marks are the means around their 10% and 90% points. Its count includes its share of the bonds, so a formally empty shell has one too.", "Energies are from the Fermi level, and states are counted down to −12 eV, or −17 for Sn 5s and Sn 5p. A shell may have gaps between its marks, so its centre is a mean and needn't be a level. Weight in a distant band can pull a mark far out, and the centre too.", "Densities of states are of both spins, and are converged to about 5%, except beside narrow peaks and in dips. Those at the Fermi level are averaged over about 0.1 eV, so beside a steep edge they take in its tail.", "The rest of the states lies in shells that aren't named, such as most elements' outer s, or in no orbital, as between the atoms. Most metals' empty p shells aren't projected on, so their neighbours' counts and shares take in part of that weight.", "The empty d shell of Sr is projected on for the shares, and not for the counts.", "The d shell of Sr is wide enough to take in part of the neighbours' states, so its weight at the Fermi level can be too high.", "These states are calculated without spin–orbit coupling, which would split Au 5d and Sn 5p.", "The remaining notes are on the crystal's structure and ground state.", "r²SCAN puts grey tin, the reference for Sn, about 0.1 eV per atom too far below white tin, the metal (against the real difference in Mehl et al., arXiv:2010.07168). So a metal's formation energy can be about 0.1 eV too high for each Sn atom, as our fit to measured intermetallics also finds, with a wide scatter. That changes its energy above the hull only where elemental Sn is a competing phase."], "structure": {"cell": {"a": 4.707, "b": 4.609, "c": 10.36, "beta": 101.76}, "sites": [["Sr", "2e", 0.1271, 0.25, 0.2173], ["Au", "2e", 0.3494, 0.25, 0.6617], ["Sn", "2e", 0.3967, 0.25, 0.9243], ["Sn", "2e", 0.7632, 0.25, 0.4997]], "relaxed_in": "r²SCAN", "starting_structure": "a calculated one from the Alexandria database"}, "values": {"filled_shells": {"Au 5d": {"electrons_per_atom": 9.7, "centre_eV": -5.11, "lower_mark_eV": -6.0, "upper_mark_eV": -3.9}, "Sn 5s": {"electrons_per_atom": 1.6, "centre_eV": -7.48, "lower_mark_eV": -9.8, "upper_mark_eV": -2.5}, "Sn 5p": {"electrons_per_atom": 3.1, "centre_eV": -2.86, "lower_mark_eV": -6.8, "upper_mark_eV": -0.6}}, "states_at_the_fermi_level_per_eV_per_atom": 0.3, "mean_states_per_eV_per_atom_in_ranges_from_the_fermi_level": {"−1.5 to 0 eV": 0.43, "−0.3 to 0 eV": 0.3, "0 to 0.3 eV": 0.31, "0 to 1.5 eV": 0.33}, "shares_at_the_fermi_level_percent": {"Sn 5p": 54, "Sr 4d": 21, "Sn 5s": 9, "Au 5d": 7, "the rest": 8}, "states_at_the_fermi_level_per_eV_per_atom_of_its_element": {"Sr 4d": 0.26, "Au 5d": 0.087, "Sn 5s": 0.054, "Sn 5p": 0.32}}, "ground_state": {"method": "r²SCAN", "program": "our DFT code", "energy_above_hull_meV_per_atom": 6, "magnetic_order": "none"}, "notes_on_the_results": {"notes": ["Within 1.5 eV of the Fermi level the density of states, per eV and atom and averaged over about 0.1 eV, is highest (0.63) at the upper end of that range. Within 1.5 eV of the Fermi level it is lowest (0.21) at +0.80 eV."]}, "run_times": {"this_property": ["Our DFT code, r²SCAN single point with density of states, 2 runs (8 atoms, 256 k-points, 1,372-point k-mesh for the density of states): 38 to 42 s each on 16 vCPUs (AMD EPYC).", "Of these, the runs added for the analysis of the shells (methods run: r²SCAN) used 11 vCPU-minutes.", "Of these, the runs added for the analysis of the Fermi level (methods run: r²SCAN) used 10 vCPU-minutes.", "A calculation may also rest on runs that weren't added for it."]}}